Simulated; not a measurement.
{"formula": "Mn3NiN", "space_group": "Pm-3m", "property": "magnetic moments under pressure", "method": {"name": "r²SCAN, from cells of slightly less and more volume with the shape and atoms relaxed, at 0 K", "program": "dft", "known_error": "In our tests of r²SCAN on three strongly magnetic metals, the net moment's fall with pressure was within 12% of the measured one in two of them, but three times too small in YFe₂, and in 29 crystals whose d ln m/d ln V was 1 or more, another meta-GGA found no magnetic order in half, and typically differed by a factor of two in the rest."}, "notes": ["r²SCAN can give V, Cr or Mn moments that are too large, or that the real metal lacks, and may then make it far too soft. In one test, on ten metals in which a third or more of the atoms were of those elements and had at least 1 μB, three bulk moduli were 24 to 43% below the measured ones, and the rest within 18%.", "The remaining notes are on the crystal's structure and ground state.", "r²SCAN can give a metal moments that are too large, or that the real one lacks, and can choose the wrong order.", "r²SCAN's large moments on Mn made several metals' volumes over 5% too large in our tests."], "caution": "The crystal's structure or ground state is in some doubt; see the notes after the results.", "values": {"log_moment_slope_with_log_volume": 0.87, "hydrostatic_bulk_modulus_GPa": 137}, "structure": {"cell": {"a": 3.88}, "sites": [["Mn", "3c", 0, 0.5, 0.5], ["Ni", "1a", 0, 0, 0], ["N", "1b", 0.5, 0.5, 0.5]], "relaxed_in": "r²SCAN", "starting_structure": "a measured one from the Crystallography Open Database"}, "ground_state": {"method": "r²SCAN", "program": "dft", "energy_above_hull_meV_per_atom": 53, "magnetic_order": "antiferromagnetic"}, "notes_on_the_results": {"notes": ["With 2% less and more volume (steps of 0.02 in ln V), and the shape and atoms relaxed, in the same magnetic order, the pressure changes by +2.87 and −2.63 GPa, which is a bulk modulus of 137 GPa.", "The integral of the spin density's size, which is 2.28 μB per atom, changes by −1.77% when squeezed and by +1.69% when stretched, so d ln m/d ln V is 0.87.", "The remaining notes are on the crystal's structure and ground state.", "In its magnetic order, a distortion strains the crystal by up to 0.8% and shifts atoms by up to 0.06 Å, which is averaged out in the structure that is given."]}, "run_times": {"this_property": ["r²SCAN relaxation in a fixed cell, 5 runs (10 atoms, 810 k-points, spin-polarised): from 15 s (1 step) to 27 s (3 steps) on 16 vCPUs (AMD EPYC), summing to 1.8 min."]}}